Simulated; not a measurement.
{"formula": "GaBrF", "space_group": "P-1", "property": "spin–orbit splittings at the band edges", "method": {"name": "r²SCAN with spin–orbit coupling", "program": "dft", "known_error": "In our tests on 11 semiconductors with no atom heavier than tellurium, r²SCAN's split-off energies were typically 5% under the measured ones (in Carrier and Wei, arXiv:cond-mat/0403409), while its gaps are usually too narrow, and its spin splittings have had only one test against measurement (Sakano et al., arXiv:1205.3005)."}, "notes": ["The bands, and so the gap, were made self-consistent with spin–orbit coupling, with no atom moved.", "The crystal has an inversion, which with time reversal keeps every level twofold, so no band's spins are split.", "Coordinates of k are in the reciprocal axes of the conventional cell.", "The remaining notes are on the crystal's structure and ground state.", "The gap of a halide in r²SCAN+rVV10 is typically 25 to 35% too narrow, by our tests."], "values": {"r²SCAN_gap_without_the_coupling_eV": 3.69, "r²SCAN_gap_with_the_coupling_eV": 3.67, "valence_top_at": "zone-boundary point k = (0, 0.5, 0.5)", "conduction_bottom_at": "near k = (0.44, 0.14, 0.34)", "valence_spin_splitting_meV": 0, "valence_spin_splitting_coefficient_α_eV_Å": 0, "conduction_spin_splitting_meV": 0, "conduction_spin_splitting_coefficient_α_eV_Å": 0}, "structure": {"cell": {"a": 4.646, "b": 5.468, "c": 5.987, "alpha": 62.26, "beta": 79.29, "gamma": 71.84}, "sites": [["Ga", "2i", 0.1601, 0.1213, 0.0251], ["Br", "2i", 0.1548, 0.323, 0.3007], ["F", "2i", 0.491, 0.2097, 0.7974]], "relaxed_in": "r²SCAN+rVV10", "starting_structure": "a calculated one from the Alexandria database"}, "ground_state": {"method": "r²SCAN+rVV10", "program": "dft", "energy_above_hull_meV_per_atom": 61, "magnetic_order": "none"}, "notes_on_the_results": {"notes": ["Without the coupling, neither edge is a threefold level that lies clear of the other bands, so no split-off energy is given."]}, "run_times": {"this_property": ["r²SCAN single point, 2 runs (6 atoms): 7 s (80 k-points) and 17 s (336 k-points) on 4 vCPUs (Intel Xeon).", "r²SCAN single point with band energies, 3 runs (6 atoms, 80 k-points): from 8 s (bands at 60 k-points) to 11 s (bands at 252 k-points) on 4 vCPUs (Intel Xeon), summing to 27 s.", "r²SCAN+SOC single point with band energies (6 atoms, 80 k-points, with a search for the band edges over many further k-points): 15 s on 16 vCPUs (Intel Xeon).", "Together these used 7.4 vCPU-minutes."]}}